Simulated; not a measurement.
{"formula": "C14H20N2O2S", "space_group": "P2_1", "property": "effective masses", "method": {"name": "r²SCAN+rVV10 without spin–orbit coupling or phonons, as the bare bands' conductivity masses, averaged over each edge's carriers at 300 K", "program": "The DFT code and BoltzTraP2 26.3.1"}, "notes": ["A carrier's mass is the harmonic mean over directions.", "The distance to the next band is the least at one k-point, among the states within 0.1 eV of the edge.", "A density-of-states mass gives the effective density of states at 300 K, and can lie under the conductivity mass where a band isn't parabolic.", "Values are capped at 50 mₑ. A heavier mass is only rough, and the interpolation's noise can make it far too light.", "Coordinates of k are in the reciprocal axes of the conventional cell.", "The remaining notes are on the crystal's structure and ground state.", "In a crystal of molecules, the gap in r²SCAN+rVV10 was typically 35 to 45% narrower than by G₀W₀ in our tests."], "structure": {"cell": {"a": 10.03, "b": 6, "c": 11.321, "beta": 109.71}, "sites": [["C", "2a", 0.016, 0, 0.3315], ["C", "2a", 0.035, 0.1151, 0.6363], ["C", "2a", 0.0808, 0.3312, 0.6728], ["C", "2a", 0.1095, 0.5708, 0.4059], ["C", "2a", 0.1524, 0.2977, 0.987], ["C", "2a", 0.1595, 0.9527, 0.3741], ["C", "2a", 0.1637, 0.3794, 0.1186], ["C", "2a", 0.2021, 0.0556, 0.0146], ["C", "2a", 0.2088, 0.7378, 0.4128], ["C", "2a", 0.2701, 0.4363, 0.9615], ["C", "2a", 0.3212, 0.3201, 0.1779], ["C", "2a", 0.3254, 0.0737, 0.142], ["C", "2a", 0.3646, 0.6924, 0.4646], ["C", "2a", 0.3833, 0.4652, 0.0966], ["H", "2a", 0.022, 0.6675, 0.6958], ["H", "2a", 0.0497, 0.3152, 0.9133], ["H", "2a", 0.1111, -0.0143, 0.6374], ["H", "2a", 0.0949, 0.2864, 0.1581], ["H", "2a", 0.1156, 0.9545, 0.0238], ["H", "2a", 0.1468, 0.4049, 0.4386], ["H", "2a", 0.143, 0.5576, 0.1234], ["H", "2a", 0.2354, 0.0853, 0.3811], ["H", "2a", 0.2287, 0.5998, 0.9244], ["H", "2a", 0.2339, 0.9813, 0.9402], ["H", "2a", 0.3079, 0.9645, 0.2124], ["H", "2a", 0.3711, 0.1767, 0.8884], ["H", "2a", 0.37, 0.3546, 0.278], ["H", "2a", 0.386, 0.5218, 0.4988], ["H", "2a", 0.3801, 0.6385, 0.1259], ["H", "2a", 0.4159, 0.7222, 0.3946], ["H", "2a", 0.4141, 0.8045, 0.5433], ["H", "2a", 0.4277, 0.0285, 0.1345], ["H", "2a", 0.4134, 0.8709, 0.809], ["H", "2a", 0.4686, 0.7887, 0.9532], ["O", "2a", 0.2696, 0.6354, 0.7098], ["O", "2a", 0.3338, 0.2512, 0.6632], ["N", "2a", 0.3297, 0.3384, 0.8725], ["N", "2a", 0.4718, 0.9197, 0.8974], ["S", "2a", 0.2631, 0.3969, 0.7245]], "relaxed_in": "r²SCAN+rVV10", "starting_structure": "a measured one from the Crystallography Open Database"}, "values": {"electron_mass_mₑ": 15, "electron_masses_by_direction_mₑ": {"at 2° from a": 6.1, "along b": 30, "at 2° from the normal to the ab plane": "over 50"}, "electron_density_of_states_mass_mₑ": 13, "effective_density_of_conduction_states_at_300_K_per_cm3": 1.1e+21, "conduction_bottom_at": "Γ", "distance_to_the_next_conduction_band_eV": 0.0, "hole_mass_mₑ": 6.0, "hole_masses_by_direction_mₑ": {"along b": 3.4, "at 6° from the normal to the bc plane": 6.5, "at 6° from c": 19}, "hole_density_of_states_mass_mₑ": 4.3, "effective_density_of_valence_states_at_300_K_per_cm3": 2.2e+20, "valence_top_at": "zone-boundary point k = (0.5, 0, −0.5)", "distance_to_the_next_valence_band_eV": 0.07}, "ground_state": {"method": "r²SCAN+rVV10", "program": "dft", "energy_above_hull_meV_per_atom": 162, "magnetic_order": "none"}, "notes_on_the_results": {"notes": ["Electrons, whose edge lies at Γ: 6.09 mₑ at 2° from a, 29.7 along b and 170 at 2° from the normal to the ab plane, with a harmonic mean of 14.7. Their density-of-states mass, with all bands and valleys, is 12.6 mₑ. At the edge's own wavevector, the next band lies 0.13 eV higher. Among the states within 0.1 eV of the edge, that vertical distance falls to zero."], "on_the_method": {"known_error": "We have no test on crystals of molecules or on bands as narrow as its electrons' and holes', whose masses depend strongly on the functional, and whose real carriers often hop as small polarons."}}, "run_times": {"this_property": ["r²SCAN+rVV10 single point with band energies, 5 runs (78 atoms, 16 k-points): from 15 s (bands at 33 k-points) to 6.0 min (bands at 320 k-points) on 16 vCPUs, summing to 8.5 min.", "BoltzTraP2, band interpolation and Boltzmann transport (78 atoms, 6 bands, 205 irreducible k-points): 3 s on 4 vCPUs (Intel Xeon).", "Together these used 2.3 vCPU-hours."]}}